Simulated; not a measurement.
{"formula": "Ba2AlUO6", "space_group": "Fm-3m", "property": "refractive index and optical absorption", "method": {"name": "r²SCAN+U by independent particles, moved to HSE06's gap, without excitons, local fields, phonons or spin–orbit coupling", "program": "dft", "known_error": "We have no test on magnets, and in our tests on 54 other crystals with direct gaps over 1.2 eV, it missed the refractive index measured below the gap by 3% on average."}, "notes": ["In a magnet one shift for all transitions is crude, and those within an ion's own shell, which colour many such crystals, are missing. With uranium, spin–orbit coupling could lower the edge by anything from almost nothing to about 1.2 eV, and no value from this spectrum is corrected for that. If p, d or f levels of uranium form a band edge, spin–orbit coupling mixes them, which can brighten a weak or forbidden transition, though not one that parity forbids. r²SCAN+U misplaces the f levels of uranium, so the transitions from or to them are unreliable.", "Spin–orbit coupling, which is left out, splits a partly filled f shell, and may change the gap and this spectrum markedly.", "The onsets share the error of HSE06's gap. We have no test on such magnets, and in our tests on four magnetic dioxides of actinides HSE06 missed the measured gap by 0.3 eV on average.", "The remaining notes are on the crystal's structure and ground state.", "The ground state's moments on uranium are the spins alone, without the orbital moments that spin–orbit coupling brings. The real moments on uranium, and their order, may be quite different, or they may vanish.", "In our tests on UO₂, CeO₂ and CeF₃, the gap in r²SCAN+U was about 1 to 3 eV too narrow (against the measured gaps in Chen and Kaltsoyannis, J. Phys. Chem. C 126, 11426, 2022; Lukens et al., Chemical Science, 2023; and Itoh et al., Journal of Luminescence, 2009).", "With spin–orbit coupling a gap in r²SCAN+U is usually too narrow, so it needn't be nearer the real one than the gap without.", "r²SCAN+U can choose the wrong magnetic order, or give one to a crystal that really has none."], "caution": "Some of these results are doubtful; see the notes after them.", "structure": {"cell": {"a": 8.235}, "sites": [["Ba", "8c", 0.25, 0.25, 0.25], ["Al", "4a", 0, 0, 0], ["U", "4b", 0.5, 0.5, 0.5], ["O", "24e", 0.2378, 0, 0]], "relaxed_in": "r²SCAN+U (U = 1 eV on uranium)", "starting_structure": "a calculated one from the Alexandria database"}, "values": {"refractive_index_at_long_wavelengths": 2.02, "electronic_permittivity": 4.06, "refractive_index_at_589_nm": 2.05, "abbe_number": 39, "onset_of_direct_absorption_at_1_per_μm_eV": 5.26, "onset_above_band_gap_eV": 1.08, "onset_of_direct_absorption_at_10_per_μm_eV": 5.32, "direct_absorption_at_589_nm_per_μm": 0, "efficiency_of_an_ideal_solar_cell_0.5_μm_thick_by_direct_absorption_percent": 0.0}, "ground_state": {"method": "r²SCAN+U", "program": "dft", "energy_above_hull_meV_per_atom": 0, "magnetic_order": "antiferromagnetic"}, "notes_on_the_results": {"notes": ["Every transition is moved up by 1.32 eV, which makes the least direct gap 4.19 eV, as in HSE06. That is also its band gap, to within 0.02 eV.", "The transition across r²SCAN+U's least direct gap is forbidden or nearly so: its Kane energy 2|p|²/m is under 0.01 eV. No transition at that point up to 3.0 eV higher has a mean Kane energy of 1 eV.", "Direct absorption that is under 1 per μm, but can still matter in a thick piece, begins at the least direct gap of 4.19 eV.", "The polarisations' onsets lie close together: their spread, from where one reaches 1 per μm to where all do, is 0.01 eV.", "Up to 11 eV, the mean ε₂, smoothed by 0.1 eV, has peaks of 2.5 at 5.5 eV, 2.3 at 6.1 eV, 3.8 at 7.0 eV and 6.3 at 9.7 eV.", "The order of its spins splits polarisations that the given structure makes alike, so the spread of the onsets is unsure, and the birefringence may owe something to that order."]}, "run_times": {"this_property": ["HSE06 single point with band energies, 2 runs (20 atoms, 36 k-points, bands at 4 k-points, spin-polarised): 3.0 to 3.8 min each on 16 vCPUs (Intel Xeon).", "PBEsol+U single point, 2 runs (20 atoms, 16 k-points, spin-polarised): 14 to 21 s each on 4 vCPUs (Intel Xeon).", "PBEsol+U search for the lowest filling of the orbitals (20 atoms, 16 k-points, spin-polarised, light settings): 15 s on 4 vCPUs (Intel Xeon).", "r²SCAN+U single point with independent-particle optics, 2 runs (20 atoms, 256 k-points, spin-polarised): 84 s (1 k-point for the optics, 76 empty bands) and 15 min (104 empty bands, k·p interpolation between the k-points) on 16 vCPUs (Intel Xeon).", "Together these used 6.3 vCPU-hours."]}}